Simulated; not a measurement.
{"formula": "MnTaO4", "space_group": "P2/c", "property": "electric field gradients and quadrupole couplings", "method": {"name": "r²SCAN+U (U = 1.7 eV on Mn)", "program": "dft", "known_error": "In our tests on 74 crystals, none a known magnet or with a U, 83 quadrupole couplings lay typically 10% from the measured ones, but small ones can be far off, and in four salts with nearly degenerate d orbitals Fe's Mössbauer splittings were mostly 1.6 to 3 times too large."}, "notes": ["The gradients are for atoms at rest. Vzz is the tensor's principal value of largest size. A coupling is the size of eQVzz/h, for the isotope's tabulated quadrupole moment Q (Stone, IAEA, INDC(NDS)-0833, 2021). A site's number counts its element's sites in the structure's order.", "Spin–orbit coupling is left out, which can move the gradients at and beside Ta. In our tests it moved some heavy elements' by next to nothing, and Bi's in Bi₂Se₃ by over half.", "The gradients are those of the magnetic state, whose order, uneven filling of the orbitals or slight distortion can give a site a gradient or an asymmetry that the structure's symmetry forbids. Where it makes a site's atoms differ, the largest is given. An NQR line leaves out the hyperfine field of that order, which would split it.", "The remaining notes are on the crystal's structure and ground state.", "In our tests on oxides, the gap in r²SCAN with a U missed measured ones by 0.5 eV on average, and was about as often too wide as too narrow.", "r²SCAN+U can choose the wrong magnetic order, or give one to a crystal that really has none."], "caution": "Some of these results are doubtful; see the notes after them.", "values": {"sites": {"Mn": {"Vzz_1e21_V_per_m2": 5.31, "asymmetry": 0.1, "Vzz_axis": "towards a neighbouring O", "isotope": "55Mn", "quadrupole_coupling_size_MHz": 42.4, "highest_NQR_line_MHz": 12.7}, "Ta": {"Vzz_1e21_V_per_m2": 19.8, "asymmetry": 0.37, "isotope": "181Ta", "quadrupole_coupling_size_MHz": 1521, "highest_NQR_line_MHz": 321}, "O1": {"Vzz_1e21_V_per_m2": -4.72, "asymmetry": 0.84, "isotope": "17O", "quadrupole_coupling_size_MHz": 2.92, "highest_NQR_line_MHz": 0.794}, "O2": {"Vzz_1e21_V_per_m2": 4.43, "asymmetry": 0.85, "isotope": "17O", "quadrupole_coupling_size_MHz": 2.74, "highest_NQR_line_MHz": 0.743}}}, "structure": {"cell": {"a": 4.653, "b": 5.695, "c": 4.977, "beta": 92.21}, "sites": [["Mn", "2e", 0, 0.1575, 0.25], ["Ta", "2f", 0.5, 0.6681, 0.25], ["O", "4g", 0.2277, 0.124, 0.5714], ["O", "4g", 0.2779, 0.3866, 0.072]], "relaxed_in": "r²SCAN+U (U = 1.7 eV on Mn)", "starting_structure": "a calculated one from the Alexandria database"}, "ground_state": {"method": "r²SCAN+U", "program": "dft", "energy_above_hull_meV_per_atom": 8, "magnetic_order": "antiferromagnetic"}, "notes_on_the_results": {"notes": ["By Löwdin's projections, Mn's d orbitals hold 4.97 electrons, and dxy + dx²−y² − (dxz + dyz)/2 − dz² is +0.43, with z along the axis of Vzz. These counts move charge from anions to cations, so they compare only between sites with like neighbours, and to about 0.03 electron. A positive imbalance makes Vzz more positive, but uneven p orbitals, which aren't counted, often outweigh it.", "Where the asymmetry is near 1, Vzz's sign and axis say little.", "The remaining notes are on the crystal's structure and ground state.", "The crystal lies 8 meV per atom above another structure of this formula, one from the Materials Project in space group P-1.", "The electrons with a U may settle in several states, and this is the lowest that a search found in this cell."]}, "run_times": {"this_property": ["r²SCAN+U single point with electric field gradients (24 atoms, 150 k-points, spin-polarised): 25 s on 16 vCPUs (AMD EPYC).", "r²SCAN+U single point (24 atoms, 150 k-points, spin-polarised): 31 s on 16 vCPUs (AMD EPYC).", "Together these used 15 vCPU-minutes."]}}